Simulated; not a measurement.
{"formula": "ZrAg", "space_group": "P4/nmm", "property": "relaxed structure and ground state", "method": {"name": "OFR2", "program": "VASP 6.6.1", "in_general": "The crystal is relaxed with density functional theory in VASP, a plane-wave PAW code, using OFR2, a meta-GGA functional that takes the density's Laplacian in place of the orbitals' kinetic energy, with spin. DFT starts from a learned potential's guess (PET-MAD or PET-OMat) where that lies near the starting structure, and from the starting structure too where the guess goes far. A few collinear magnetic orders are tried wherever a moment survives, and the relaxation keeps the starting symmetry unless such an order lowers it. All this is at 0 K, for perfectly ordered crystals, without zero-point energy, spin–orbit coupling, a Hubbard U or long-range dispersion forces. VASP gives the energies, forces and stresses, and our own optimiser moves the atoms and the cell, with the stress corrected for the finite cutoff. In our tests 14 of 17 magnets with up to four atoms gave a result, for 4 to 38 core-hours each, and most larger ones hadn't after three hours on 16 CPUs. Its stress missed its energy's slope by enough to move the volumes of elemental H, Mn and Fe by 4 to 5%, and its forces on Zr were noisy by up to 0.08 eV/Å. Two elements that it doesn't take here converged in it to energies that seem too low by over 0.1 eV per atom, and a compound could do the same.", "caveats": ["In our tests this functional took one or more elements, which it isn't run on, to energies that seem too low by over 0.1 eV per atom. A compound could do the same."]}, "values": {"volume_Å3_per_atom": 19.64, "density_g_per_cm3": 8.42, "formation_energy_eV_per_atom": -0.153, "band_gap_eV": 0.0, "magnetic_order": "none"}, "structure": {"origin_choice": 2, "cell": {"a": 3.458, "c": 6.569}, "sites": [["Zr", "2c", 0.25, 0.25, 0.1456], ["Ag", "2c", 0.25, 0.25, 0.6124]], "relaxed_in": "OFR2", "starting_structure": "a measured one from the Crystallography Open Database", "before_relaxation": {"space_group": "P4/nmm", "origin_choice": 2, "cell": {"a": 3.468, "c": 6.603}, "sites": [["Zr", "2c", 0.25, 0.25, 0.145], ["Ag", "2c", 0.25, 0.25, 0.605]]}}, "measured": ["Measured at an unlisted temperature: a = 3.468 Å and c = 6.603 Å (Acta Chemica Scandinavica, 1952; COD 1509569). The relaxed volume is 1.1% smaller. In the measured cell, the relaxed fractional coordinates put every atom within 0.05 Å of its measured place."], "notes_on_the_results": {"notes": ["Relaxed ZrAg: space group P4/nmm, 4 atoms in the primitive cell, 19.64 Å³ per atom, 8.42 g/cm³", "Neighbours: Zr has 6 Ag (4 at 2.92, 1 at 3.07 and 1 at 3.50 Å) and 8 Zr (4 at 3.10 and 4 at 3.46 Å). Ag has 4 Ag at 2.86 Å and 6 Zr (4 at 2.92, 1 at 3.07 and 1 at 3.50 Å) [4 more Ag at 3.46 Å].", "Formation energy: −0.153 eV per atom, from hcp Zr (space group P6_3/mmc) and fcc Ag (space group Fm-3m).", "Magnetism: no moments. No lower state came from starting with parallel spins.", "Band gap (OFR2): none, so it is a metal. The density of states at the Fermi level, averaged over about 0.1 eV, is 0.58 per eV per atom."]}, "run_times": {"this_calculation": ["VASP, OFR2 single point, 3 runs (4 atoms, light settings): from 2.9 min (294 k-points) to 15 min (294 k-points, spin-polarised) on 4 vCPUs, summing to 32 min.", "The learned potential PET-OMat, finite-difference Hessian to precondition DFT's relaxation, 2 runs (4 atoms): 10 s each on 4 vCPUs.", "VASP, OFR2 relaxation (4 atoms, 216 k-points, 8 steps): 25 min on 4 vCPUs (AMD EPYC).", "VASP, OFR2 relaxation (4 atoms, 1,352 k-points, 3 steps): 19 min on 16 vCPUs (Intel Xeon).", "VASP, OFR2 single point with band energies (4 atoms, 512 k-points, bands at 152 k-points): 19 min on 16 vCPUs (AMD EPYC).", "Together these used 14 vCPU-hours."]}}